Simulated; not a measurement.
{"formula": "ZnGa2Se4", "space_group": "I-4", "property": "orbital make-up of the electronic states", "method": {"name": "r²SCAN, with Löwdin's projections of the states", "program": "our DFT code", "known_error": "In our tests on 61 crystals, our DFT code and VASP agreed within 0.05 eV on a centre and 1 point on a share nine times in ten, but another choice of orbitals often changes a share by 10 to 60% of itself, and typically moves a centre by 0.1 eV, or by 0.3 for an early metal's d and 0.7 for a metal's p."}, "notes": ["Our DFT code projects the states on free atoms' orbitals, made orthogonal by Löwdin's method, and our own script averages over energy, so counts and shares are approximate.", "A shell's centre is the mean energy of the middle 80% of its filled states, over all its element's atoms, and its marks are the means around their 10% and 90% points. Its count includes its share of the bonds, so a formally empty shell has one too.", "In our tests against measurement (in arXiv:1505.05245 and arXiv:2007.11150), r²SCAN put the d states of Zn and Cd 1.6 to 3.2 eV too high.", "Energies are from the valence-band top, and states are counted down to −17 eV. A shell may have gaps between its marks, so its centre is a mean and needn't be a level. Weight in a distant band can pull a mark far out, and the centre too.", "The shares of the highest filled and the lowest empty state are means over any states that are degenerate with them. Those within 0.3 eV can differ, since a flatter band nearby can outweigh that state.", "The rest of the states lies in shells that aren't named, such as most elements' outer s, or in no orbital, as between the atoms. At the lowest empty state it is so large that the named shells are a poor description. Most metals' empty p shells aren't projected on, so their neighbours' counts and shares take in part of that weight.", "These states are calculated without spin–orbit coupling, which would split Se 4p.", "The remaining notes are on the crystal's structure and ground state.", "The gap in r²SCAN is typically 20 to 30% too narrow, by our tests."], "values": {"filled_shells": {"Zn 3d": {"electrons_per_atom": 10.0, "centre_eV": -6.36, "lower_mark_eV": -6.6, "upper_mark_eV": -5.9}, "Ga 4s": {"electrons_per_atom": 1.0, "centre_eV": -7.01, "lower_mark_eV": -13.2, "upper_mark_eV": -4.2}, "Ga 4p": {"electrons_per_atom": 1.7, "centre_eV": null, "lower_mark_eV": null, "upper_mark_eV": -1.5}, "Se 4p": {"electrons_per_atom": 4.6, "centre_eV": -2.3, "lower_mark_eV": -5.5, "upper_mark_eV": -0.5}}, "shares_within_0.3_eV_of_the_valence_band_top_percent": {"Se 4p": 93, "Ga 4p": 2, "Zn 3d": 1, "the rest": 3}, "shares_within_0.3_eV_of_the_conduction_band_bottom_percent": {"Ga 4s": 31, "Se 4p": 29, "Ga 4p": 1, "the rest": 38}, "shares_of_the_highest_filled_state_percent": {"Se 4p": 94, "Zn 3d": 2, "Ga 4p": 1, "the rest": 3}, "shares_of_the_lowest_empty_state_percent": {"Ga 4s": 33, "Se 4p": 25, "the rest": 42}}, "structure": {"cell": {"a": 5.565, "c": 10.942}, "sites": [["Zn", "2a", 0, 0, 0], ["Ga", "2b", 0, 0, 0.5], ["Ga", "2c", 0, 0.5, 0.25], ["Se", "8g", 0.2362, 0.2571, 0.6322]], "relaxed_in": "r²SCAN", "starting_structure": "a calculated one from the Materials Project"}, "ground_state": {"method": "r²SCAN", "program": "our DFT code", "energy_above_hull_meV_per_atom": 0, "magnetic_order": "none"}, "notes_on_the_results": {"notes": ["Part of Ga 4p lies far down, among the s bands, which pull its lower mark down to −12.8 eV, and can pull its centre too, which comes out at −5.45 eV, so neither is given as a value."]}, "run_times": {"this_property": ["Our DFT code, r²SCAN single point with density of states (7 atoms, 5×5×5 k-mesh, 11×11×11 k-mesh for the density of states): 27 s on 16 vCPUs (AMD EPYC)."]}}